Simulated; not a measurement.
{"formula": "Ti2PdIn", "space_group": "P2_1/m", "property": "magnetic ground state among collinear orders", "method": {"name": "r²SCAN", "program": "dft", "known_error": "On metals with no moment on V to Ni or in an f shell in our tests, it told rightly whether a magnet has a net moment or is an antiferromagnet in 4 of 7, gave moments to 7 of 18 that have no magnetic order, and made weak magnets' moments several times too large. Its competing phases and elements may have used any of our builds. Put on one zero, their energies agreed within 0.13 meV per atom in nine of ten, but about one magnetic run in fifty ended in another state."}, "notes": ["The moments are spins alone, and a site's is that within a sphere whose radius is about 0.4 of its atom's shortest bond.", "A label such as Ti1 counts that element's sites, in the structure's order.", "r²SCAN can give a metal moments that are too large, or that the real one lacks, and can choose the wrong order."], "caution": "Some of these results are doubtful; see the notes after them.", "values": {"magnetic_order": "antiferromagnetic", "kind_of_order_is_decided_in_this_method": false, "net_moment_μB_per_formula_unit": 0.0, "site_moments_μB": {"Ti1": [1.03, -1.03], "Ti2": [1.03, -1.03], "Pd": [0.08, -0.08]}, "list_of_orders": [{"order": "the ground state's order (spins opposed in none of the Ti1–Ti1 pairs at 2.82 Å, none of the Ti1–Ti2 pairs at 2.86 Å and all of the Ti2–Ti2 pairs at 4.19 Å)", "energy_meV_per_magnetic_atom": -3.4}, {"order": "parallel spins", "energy_meV_per_magnetic_atom": 0}, {"order": "spins opposed in none of the Ti1–Ti1 pairs at 2.82 Å, half of the Ti1–Ti2 pairs at 2.86 Å and none of the Ti2–Ti2 pairs at 4.19 Å", "energy_meV_per_magnetic_atom": 17.8}, {"order": "spins opposed in all of the Ti1–Ti1 pairs at 2.82 Å, none of the Ti1–Ti2 pairs at 2.86 Å and all of the Ti2–Ti2 pairs at 4.19 Å (0.5 to 1.0 μB on Ti)", "energy_meV_per_magnetic_atom": 96}]}, "structure": {"cell": {"a": 5.144, "b": 4.648, "c": 5.798, "beta": 91.16}, "sites": [["Ti", "2e", 0.1552, 0.25, 0.4939], ["Ti", "2e", 0.1585, 0.25, 0.9877], ["Pd", "2e", 0.6636, 0.25, 0.2483], ["In", "2e", 0.6513, 0.25, 0.748]], "relaxed_in": "r²SCAN", "starting_structure": "a calculated one from the Alexandria database"}, "ground_state": {"method": "r²SCAN", "program": "dft", "energy_above_hull_meV_per_atom": 0}, "notes_on_the_results": {"notes": ["By their coarse meshes of k-points, the list's energies can be several meV off.", "The magnetic order is undecided, since the lowest states are too close to rank with confidence. One of them has a net moment of 2.4 μB per formula unit, and the values are for another. Spins are parallel out to 4.15 Å, and opposed in all of the Ti2–Ti2 pairs at 4.21 Å and in all of the Ti1–Ti1 pairs at 4.24 Å. The spins form (100) layers 1.6 to 3.5 Å apart, two up and two down.", "This is the lowest state found from 28 collinear starts. The list's distances and energies, per Ti, are from rougher runs with fewer k-points, on the structure relaxed from parallel spins. With the two compared states relaxed and with the full k-points, this state lies 2.8 meV per Ti below parallel spins. The list leaves out further states, from +61 up."]}}